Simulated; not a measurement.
{"series": "Sn in place of Al at the grain boundaries of CuAl2 (θ phase)", "what_changes": "the boundary", "about": "These values are gathered from the members' own records, and the series may have further members that aren't given here. A pair of members is compared in the methods that have both. The methods disagree on it if two put it in opposite orders, each by more than any stated margin, and it's otherwise too close to tell if one is within that margin. Signs are counted likewise. A percentage is null where the mean size is within the margin. Agreement between methods doesn't show that they're right.", "quantities": [{"quantity": "segregation energy, in eV: the guest's lowest form at the boundary less its lowest in the bulk, so negative where it's bound", "methods_and_checks": ["r²SCAN relaxations, from a learned potential's search, with the other methods as single points on those structures, scaled to their own lattices. They're at 0 K, with one guest in a small periodic cell. A guest is kept to its named sort of site, in the bulk too, though it may prefer another. In our tests on 6 cases in conducting compounds, twice the area moved the lowest segregation energy by 0.03 eV on average (3% of the mean size, and at most 0.05 eV), and the change in the work of separation by 0.02 eV on average (2% of the mean size, and at most 0.03 eV). Harder searches on other potentials found a form over 0.05 eV lower, in the bulk or at the boundary, in 1 of 20 random cases, and on the faces in 1 of 20. The wider cells were of NiAl, RuAl and TiN, the searches were in those, ZrN and TaN, and neither had a silicide or an antisite. Too few measurements could be compared to pass or fail our segregation energies in conducting compounds. Against the only one, a loosely measured free energy in NiAl, r²SCAN bound the guest too strongly, by 438% of the measured size."], "members": [{"member": "(101)[010] symmetric tilt boundary", "r²SCAN": -0.38, "PBEsol": -0.32, "RPBE": -0.33}, {"member": "(112)[1-10] symmetric tilt boundary", "r²SCAN": -0.29, "PBEsol": -0.22, "RPBE": -0.23}, {"member": "Σ5 (310)[001] symmetric tilt boundary", "r²SCAN": -0.27, "PBEsol": -0.25, "RPBE": -0.26}, {"member": "(211) twin boundary", "r²SCAN": -0.12, "PBEsol": -0.1, "RPBE": -0.1}], "agreement": {"margin": 0.05, "all methods": {"on_each_member's_sign": {"agree": 4, "disagree": 0}, "on_each_pair's_order": {"agree": 5, "disagree": 0, "too_close_to_tell": 1}}, "PBEsol against r²SCAN": {"on_each_member's_sign": {"agree": 4, "disagree": 0}, "on_each_pair's_order": {"agree": 5, "disagree": 0, "too_close_to_tell": 1}, "mean_difference": 0.0425, "mean_absolute_difference_as_percent_of_the_mean_size": 16.0, "mean_absolute_difference_in_changes_between_members_as_percent_of_their_mean_size": 23.7}, "RPBE against r²SCAN": {"on_each_member's_sign": {"agree": 4, "disagree": 0}, "on_each_pair's_order": {"agree": 5, "disagree": 0, "too_close_to_tell": 1}, "mean_difference": 0.035, "mean_absolute_difference_as_percent_of_the_mean_size": 13.2, "mean_absolute_difference_in_changes_between_members_as_percent_of_their_mean_size": 22.5}}}, {"quantity": "change in the ideal work of separation, in eV for each guest, when the boundary is parted into two free faces, with the guest in its lowest form on or just under either face", "methods_and_checks": ["r²SCAN relaxations, from a learned potential's search, with the other methods as single points on those structures, scaled to their own lattices. They're at 0 K, with one guest in a small periodic cell. A guest is kept to its named sort of site, in the bulk too, though it may prefer another. In our tests on 6 cases in conducting compounds, twice the area moved the lowest segregation energy by 0.03 eV on average (3% of the mean size, and at most 0.05 eV), and the change in the work of separation by 0.02 eV on average (2% of the mean size, and at most 0.03 eV). Harder searches on other potentials found a form over 0.05 eV lower, in the bulk or at the boundary, in 1 of 20 random cases, and on the faces in 1 of 20. The wider cells were of NiAl, RuAl and TiN, the searches were in those, ZrN and TaN, and neither had a silicide or an antisite. Too few measurements could be compared to pass or fail our changes to cohesion in conducting compounds. r²SCAN had the right sign for 0 of 2 guests that mechanical tests find to strengthen NiAl's boundaries, or for 2 of 2 with the guest left where the cut finds it. No other compound was checked."], "members": [{"member": "(101)[010] symmetric tilt boundary", "r²SCAN": -0.76, "PBEsol": -0.62, "RPBE": -0.66}, {"member": "(112)[1-10] symmetric tilt boundary", "note": "Relaxed again without the guest, the host of the lowest form on the faces ends in another form, 0.10 eV below the clean parted cell in r²SCAN. The guest's energies there count from that host. If it takes that form only once the guest has gone, they're too high by as much. Relaxed again without the guest, the host of the form that the cut leaves ends in another form, 0.13 eV below the clean parted cell in r²SCAN. The guest's energies there count from that host. If it takes that form only once the guest has gone, they're too high by as much. So its faces are metastable, and the value of a guest that disturbs them is unsure by up to about 0.7 eV.", "r²SCAN": -1.28, "PBEsol": -1.11, "RPBE": -1.19}, {"member": "Σ5 (310)[001] symmetric tilt boundary", "r²SCAN": -0.9, "PBEsol": -0.79, "RPBE": -0.8}, {"member": "(211) twin boundary", "r²SCAN": -0.85, "PBEsol": -0.75, "RPBE": -0.78}], "agreement": {"margin": 0.05, "all methods": {"on_each_member's_sign": {"agree": 4, "disagree": 0}, "on_each_pair's_order": {"agree": 5, "disagree": 0, "too_close_to_tell": 1}}, "PBEsol against r²SCAN": {"on_each_member's_sign": {"agree": 4, "disagree": 0}, "on_each_pair's_order": {"agree": 5, "disagree": 0, "too_close_to_tell": 1}, "mean_difference": 0.13, "mean_absolute_difference_as_percent_of_the_mean_size": 13.7, "mean_absolute_difference_in_changes_between_members_as_percent_of_their_mean_size": 14.9}, "RPBE against r²SCAN": {"on_each_member's_sign": {"agree": 4, "disagree": 0}, "on_each_pair's_order": {"agree": 5, "disagree": 0, "too_close_to_tell": 1}, "mean_difference": 0.09, "mean_absolute_difference_as_percent_of_the_mean_size": 9.5, "mean_absolute_difference_in_changes_between_members_as_percent_of_their_mean_size": 6.2}}}]}